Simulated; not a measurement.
{"formula": "ScNiZn4", "space_group": "C2/m", "property": "relaxed structure and formation energy", "method": {"name": "r²SCAN", "program": "dft", "known_error": "On alloys and other crystals with few anions or none in our tests, it missed measured formation enthalpies by 0.05 eV per atom and volumes by 1.5% on average. Its competing phases and elements may have used any of our builds. Put on one zero, their energies agreed within 0.13 meV per atom in nine of ten, but about one magnetic run in fifty ended in another state."}, "notes": ["A learned potential took the relaxation's first steps, and DFT finished it. No distortion of lower symmetry was looked for, except any that an order of spins or orbitals brings, so the crystal may be unstable against one.", "The hull is built from a list of measured and predicted phases of these elements, in the same method. Most of those were relaxed by a learned potential and then loosely by DFT, which in a few left the potential's cell as it was.", "In our tests the cohesive energies of 22 transition metals missed by 0.4 eV per atom on average, and a compound carries its elements' errors in proportion.", "The states at the Fermi level are averaged over about 0.1 eV.", "A label such as Zn1 counts that element's sites, in the structure's order.", "The formation energy is relative to hcp Sc (ferromagnetic in r²SCAN, unlike the real metal; the moments lower that metal by about 40 meV per Sc atom), ferromagnetic fcc Ni and hcp Zn."], "values": {"formation_energy_eV_per_atom": -0.273, "energy_above_hull_meV_per_atom": 68, "cohesive_energy_eV_per_atom": 2.7, "band_gap_eV": 0.0, "states_at_fermi_level_per_eV_per_atom": 0.42, "unenhanced_sommerfeld_coefficient_mJ_per_K2_per_mol_of_atoms": 0.98, "density_g_per_cm3": 6.71, "volume_Å3_per_atom": 15.06, "magnetic_order": "none", "dimensions_of_bonding": 3, "is_polar": false, "nearest_neighbours_Å": {"Ni–Zn": 2.44, "Sc–Ni": 2.63}, "neighbours": {"Sc": "3 Ni (1 at 2.63 and 2 at 2.83 Å), 10 Zn at 2.86 to 3.36 Å and 2 Sc at 3.26 Å", "Ni": "7 Zn at 2.44 to 2.53 Å and 3 Sc (1 at 2.63 and 2 at 2.83 Å)", "Zn1": "2 Ni at 2.49 Å, 6 Zn at 2.52 to 2.72 Å and 2 Sc at 2.86 Å", "Zn2": "1 Ni at 2.48 Å, 8 Zn (6 at 2.57 to 2.76 and 2 at 3.10 Å) and 4 Sc (2 at 3.13, 1 at 3.22 and 1 at 3.36 Å)", "Zn3": "2 Ni at 2.44 and 2.53 Å, 6 Zn at 2.52 to 2.76 Å and 2 Sc at 2.95 and 3.01 Å"}, "shortest_distances_of_other_pairs_Å": {"Ni–Ni": 3.27}, "lowest_mixture_of_other_formulas": [{"formula": "ScZn3", "space_group": "Pnma", "share_of_atoms": 0.389, "formation_energy_eV_per_atom": -0.359, "structure_is_by_analogy": true}, {"formula": "ScNi3Zn9", "space_group": "C2/m", "share_of_atoms": 0.361, "formation_energy_eV_per_atom": -0.272, "structure_is_from": "Alexandria"}, {"formula": "ScNi2Zn3", "space_group": "Imm2", "share_of_atoms": 0.25, "formation_energy_eV_per_atom": -0.379, "structure_is_from": "our own calculations"}], "energy_above_that_mixture_meV_per_atom": 60}, "structure": {"cell": {"a": 11.866, "b": 5.215, "c": 6.186, "beta": 109.27}, "sites": [["Sc", "4i", 0.1859, 0, 0.3526], ["Ni", "4i", 0.4052, 0, 0.6411], ["Zn", "4g", 0, 0.2539, 0], ["Zn", "4i", 0.2868, 0, 0.9047], ["Zn", "8j", 0.0948, 0.248, 0.6911]], "relaxed_in": "r²SCAN", "before_relaxation": {"source": "a calculated one from the Alexandria database", "space_group": "C2/m", "cell": {"a": 12.028, "b": 5.276, "c": 6.253, "beta": 108.8}, "sites": [["Sc", "4i", 0.1866, 0, 0.3514], ["Ni", "4i", 0.4027, 0, 0.6432], ["Zn", "4g", 0, 0.2515, 0], ["Zn", "4i", 0.2852, 0, 0.9078], ["Zn", "8j", 0.0942, 0.2476, 0.6876]]}}, "notes_on_the_results": {"notes": ["The crystal lies 68 meV per atom above another structure of this formula, one from our own calculations in space group P-62m. That structure has a formation energy of −0.341 eV per atom and 14.6 Å³ per atom, and is listed with 18 atoms in its primitive cell. On its own mesh of k-points, that structure's gap is zero in r²SCAN.", "No lower state came from starting with parallel or opposed spins."]}, "run_times": {"relaxation_and_ground_state": ["The learned potential PET-OMat, first guess at the structure, which DFT may not use (12 atoms): 8 s on 4 vCPUs (AMD EPYC).", "r²SCAN single point, 5 runs (12 atoms): from 12 s (50 k-points, spin-polarised) to 17 s (200 k-points, light settings) on 4 vCPUs (Intel Xeon), summing to 79 s.", "r²SCAN single point, 9 runs: from 5 s (12 atoms, 200 k-points, spin-polarised, light settings) to 41 s (24 atoms, 98 k-points, spin-polarised, light settings) on 16 vCPUs, summing to 2.8 min.", "r²SCAN relaxation (12 atoms, 240 k-points, 6 steps): 9 s on 16 vCPUs (AMD EPYC).", "r²SCAN single point with band energies (12 atoms, 280 k-points, bands at 372 k-points): 24 s on 16 vCPUs (Intel Xeon).", "Together these used 59 vCPU-minutes."]}}